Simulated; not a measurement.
{"formula": "Ba2TaN3", "space_group": "C2/c", "property": "thermal expansion", "method": {"name": "the quasi-harmonic approximation to first order (Grüneisen's relation), by finite displacements in r²SCAN", "program": "The DFT code for the forces and stresses, with our own scripts for the phonons and their sums", "known_error": "In our test of r²SCAN on 31 insulators without moments, mostly simple and all bonded in three dimensions, the mean coefficient near 300 K was typically 9% from the measured one, and nine in ten were within 20%, while the seven whose axes were compared, all uniaxial, were typically 1 × 10⁻⁶/K off along an axis and 4 at worst, which a crystal that expands more may exceed."}, "notes": ["The phonons are frozen waves at 3 special wavevectors, in supercells of up to 48 atoms, with the crystal pulled and pushed by up to 0.8%.", "The modes and the stiffness are kept as at 0 K, so above 300 K a real crystal's coefficient usually rises further than these do.", "The full quasi-harmonic approximation, which lets the crystal soften as it swells, tends to overshoot in insulators. Here the full approximation takes each frequency as a straight line in the strain. In our test on seven cubic crystals, a fifth to a third of its rise over the first-order value came from that simplification.", "The listed modes are at the volume of 0 K, and their Grüneisen parameters are for pressure from all sides. A single mode's is less sure than a group's, above all at a low frequency.", "Left out are defects, melting and other changes of phase, and any anharmonicity beyond the modes' shift with strain.", "A mean coefficient is over the directions, and at one temperature unless a range is named. The bulk moduli are Reuss's bound. Those at 0 and 300 K are the static lattice's at those temperatures' volumes, so they have only the softening that comes from swelling. The modes are grouped by frequency, and their Grüneisen parameters are weighted by heat capacity. Those, the thermal pressures and any compliances are at the volume of 0 K with zero-point motion, and the mean coefficient is the thermal pressure over three times the modulus there.", "Wavevectors q are in the reciprocal axes of the conventional cell. After ≡ comes the shortest equivalent one.", "The values leave out spin–orbit coupling.", "The remaining notes are on the crystal's structure and ground state.", "One of its competing phases is an azide, and r²SCAN makes azides too stable beside N₂. So an azide can seem stable though the real one would release energy by giving off N₂.", "The gap in r²SCAN is typically 20 to 30% too narrow, by our tests."], "caution": "Some of these results are doubtful; see the notes after them.", "values": {"mean_linear_expansion_at_300_K_1e-6_per_K": 10.5, "expansion_by_axis_at_300_K_1e-6_per_K": {"a": 7.0, "b": 11.7, "c": 12.8}, "principal_expansions_at_300_K_1e-6_per_K": [4.3, 11.7, 15.6], "mean_linear_expansion_by_temperature_1e-6_per_K": {"100 K": 7.7, "200 K": 9.8, "300 K": 10.5, "400 K": 10.9, "500 K": 11.1, "700 K": 11.4, "1000 K": 11.5, "1300 K": null}, "mean_linear_expansion_from_300_to_1000_K_1e-6_per_K": 11.2, "fully_quasi_harmonic_expansion_at_300_K_1e-6_per_K": 11.2, "mean_gruneisen_parameter_at_300_K": 1.2, "mean_frequency_by_half_of_the_modes_cm-1": {"lower": 98, "upper": 456}, "gruneisen_parameter_by_half_of_the_modes": {"lower": 1.6, "upper": 0.7}, "part_of_mean_expansion_by_half_of_the_modes_1e-6_per_K": {"lower": 8.1, "upper": 2.5}, "thermal_pressure_at_300_K_MPa_per_K": 2.0, "zero_point_swelling_percent_of_volume": 0.46, "volume_at_300_K_Å3_per_atom": 20.51, "density_at_300_K_g_per_cm3": 6.72, "static_bulk_modulus_GPa": 65, "bulk_modulus_at_0_K_GPa": 64, "bulk_modulus_at_300_K_GPa": 62, "heat_capacity_at_constant_pressure_at_300_K_J_per_K_mol_atoms": 20.9, "specific_heat_at_300_K_J_per_g_K": 0.252, "calculated_wavevectors": [{"at": "q = (0, 0, 1/2)", "percent_of_zone": 25.0, "modes_as_cm-1_and_gruneisen_parameter": [[25, 0.7], [25, 0.7], [28, 0.3], [28, 0.3], [50, 2.2], [50, 2.2], [60, 2.2], [60, 2.2], [66, 2.9], [66, 2.9], [73, 1.8], [73, 1.8], [78, 2.1], [78, 2.1], [89, 1.5], [89, 1.5], [97, 1.5], [97, 1.5], [100, 2.3], [100, 2.3], [104, 2.4], [104, 2.4], [108, 1.4], [108, 1.4], [121, 2.0], [121, 2.0], [126, 1.4], [126, 1.4], [133, 1.2], [133, 1.2], [141, 1.2], [141, 1.2], [150, 1.3], [150, 1.3], [167, 1.5], [167, 1.5], [184, 0.91], [184, 0.91], [198, 0.96], [198, 0.96], [244, 1.46], [244, 1.46], [252, 0.18], [252, 0.18], [265, 0.89], [265, 0.89], [298, 0.21], [298, 0.21], [323, 0.19], [323, 0.19], [336, 0.19], [336, 0.19], [347, 0.4], [347, 0.4], [361, 0.64], [361, 0.64], [391, 0.62], [391, 0.62], [439, 1.47], [439, 1.47], [649, 0.57], [649, 0.57], [664, 0.63], [664, 0.63], [733, 0.41], [733, 0.41], [759, 0.56], [759, 0.56], [795, 0.49], [795, 0.49], [947, 0.27], [947, 0.27]]}, {"at": "q = (1, 0, 1/2) ≡ (0, 1, 1/2)", "percent_of_zone": 25.0, "modes_as_cm-1_and_gruneisen_parameter": [[48, 1.7], [48, 1.7], [54, 1.3], [54, 1.3], [60, 1.5], [60, 1.5], [64, 1.5], [64, 1.5], [74, 2.3], [74, 2.3], [77, 2.0], [77, 2.0], [82, 1.6], [82, 1.6], [85, 1.2], [85, 1.2], [94, 1.3], [94, 1.3], [99, 1.6], [99, 1.6], [107, 2.5], [107, 2.5], [111, 1.4], [111, 1.4], [114, 1.7], [114, 1.7], [121, 1.5], [121, 1.5], [130, 1.2], [130, 1.2], [139, 1.5], [139, 1.5], [145, 1.4], [145, 1.4], [164, 1.0], [164, 1.0], [169, 1.3], [169, 1.3], [199, 1.03], [199, 1.03], [239, 0.74], [239, 0.74], [253, 1.19], [253, 1.19], [258, 0.61], [258, 0.61], [300, 0.22], [300, 0.22], [325, 0.18], [325, 0.18], [334, 0.39], [334, 0.39], [342, 0.27], [342, 0.27], [363, 0.67], [363, 0.67], [380, 0.58], [380, 0.58], [443, 1.49], [443, 1.49], [663, 0.58], [663, 0.58], [682, 0.6], [682, 0.6], [719, 0.52], [719, 0.52], [736, 0.47], [736, 0.47], [802, 0.46], [802, 0.46], [943, 0.29], [943, 0.29]]}, {"at": "q = (1/2, 1/2, 1/2)", "percent_of_zone": 50.0, "modes_as_cm-1_and_gruneisen_parameter": [[39, 3.5], [48, 1.7], [50, 2.1], [51, 2.3], [62, 2.5], [63, 2.0], [64, 0.8], [67, 1.0], [68, 1.2], [73, 2.0], [74, 1.8], [79, 1.8], [80, 1.2], [83, 2.1], [85, 1.7], [85, 1.1], [91, 1.4], [95, 1.4], [99, 1.2], [99, 1.1], [103, 1.4], [106, 1.2], [110, 1.0], [112, 1.1], [117, 1.0], [120, 1.3], [127, 1.8], [130, 1.4], [134, 1.3], [135, 1.4], [138, 1.5], [138, 1.6], [159, 0.8], [159, 0.9], [180, 1.03], [181, 1.05], [197, 1.39], [206, 1.41], [234, 0.95], [239, 0.82], [243, 1.19], [244, 0.95], [258, 0.68], [260, 1.01], [267, 0.53], [269, 0.42], [278, 0.82], [282, 0.74], [317, 0.16], [334, 0.41], [335, 0.46], [344, 0.24], [360, 0.54], [363, 0.43], [364, 0.61], [379, 0.49], [391, 0.57], [394, 0.68], [445, 1.37], [447, 1.41], [655, 0.53], [655, 0.56], [660, 0.61], [672, 0.55], [691, 0.44], [709, 0.59], [709, 0.62], [711, 0.59], [876, 0.07], [876, 0.08], [921, 0.49], [922, 0.49]]}]}, "structure": {"cell": {"a": 6.171, "b": 11.853, "c": 13.303, "beta": 91.19}, "sites": [["Ba", "8f", 0.2435, 0.1141, 0.4238], ["Ba", "8f", 0.2495, 0.1977, 0.859], ["Ta", "8f", 0.2403, 0.4972, 0.3336], ["N", "4e", 0, 0.0072, 0.25], ["N", "4e", 0, 0.5599, 0.25], ["N", "8f", 0.1911, 0.3428, 0.3713], ["N", "8f", 0.2255, 0.0903, 0.0503]], "relaxed_in": "r²SCAN", "starting_structure": "a calculated one from the Materials Project"}, "ground_state": {"method": "r²SCAN", "program": "dft", "energy_above_hull_meV_per_atom": 0, "magnetic_order": "none"}, "notes_on_the_results": {"notes": ["As a check, a set that samples the zone more coarsely (2 special wavevectors, in supercells of up to 48 atoms) gives a mean coefficient of 10.8 × 10⁻⁶/K and a mean Grüneisen parameter of 1.22, both at 300 K. In one direction the two sets' coefficients differ by up to 1.3 × 10⁻⁶/K. Both sets were chosen by the learned potentials PET-OMAD and PET-MAD, which give 13.6 and 13.5 × 10⁻⁶/K for the mean coefficient at 300 K, on structures that the potentials relaxed and DFT didn't.", "By 1300 K its length in one direction has changed by over 1.7%, beyond which this first-order theory isn't trusted. At face value, and if the crystal stays solid, its mean coefficient is 11.5 × 10⁻⁶/K at 1300 K, which isn't counted as a result.", "In the coarser set of wavevectors, the Grüneisen parameters of the groups of modes differ by up to 0.05, and their mean frequencies by up to 2%.", "No mode at these wavevectors has a negative Grüneisen parameter.", "In so low a symmetry the expansion's principal directions needn't be the cell's axes. That of the lowest coefficient lies at 29° to a, 90° to b and 60° to c, and that of the highest at 61° to a, 90° to b and 30° to c. At the rate that holds at 300 K, β changes by −0.55° for each 1000 K.", "In DFT the crystal has no imaginary mode at the wavevectors that were calculated for these numbers, near the volume that zero-point motion gives it. It is stable throughout the zone in the learned potentials PET-OMAD, PET-MAD and PET-OMat, on structures that the potentials relaxed and DFT didn't.", "A separate calculation of its harmonic spectrum, by frozen waves, found no imaginary mode at its own wavevectors."]}, "run_times": {"this_property": ["The learned potential PET-OMAD, relaxation, and quasi-harmonic phonons in supercells (24-atom unit cell): 2.6 min on 16 vCPUs (AMD EPYC).", "The learned potential PET-MAD, relaxation, and quasi-harmonic phonons in supercells (24-atom unit cell): 2.9 min on 16 vCPUs (Intel Xeon).", "The learned potential PET-OMat, relaxation, and quasi-harmonic phonons in supercells (24-atom unit cell): 2.1 min on 16 vCPUs (Intel Xeon).", "r²SCAN single point, 666 runs: from 6 s (24 atoms, 48 k-points) to 2.4 min (48 atoms, 36 k-points) on 16 vCPUs, summing to 11 h.", "Together these used 178 vCPU-hours."]}}